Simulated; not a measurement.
{"formula": "C6H18B10O2", "space_group": "P-1", "property": "orbital make-up of the electronic states", "method": {"name": "r²SCAN+rVV10, with Löwdin's projections of the states", "program": "our DFT code", "known_error": "In our tests on 61 crystals, our DFT code and VASP agreed within 0.05 eV on a centre and 1 point on a share nine times in ten, but another choice of orbitals often changes a share by 10 to 60% of itself, and typically moves a centre by 0.1 eV, or by 0.3 for an early metal's d and 0.7 for a metal's p."}, "notes": ["Our DFT code projects the states on free atoms' orbitals, made orthogonal by Löwdin's method, and our own script averages over energy, so counts and shares are approximate.", "A shell's centre is the mean energy of the middle 80% of its filled states, over all its element's atoms, and its marks are the means around their 10% and 90% points. Its count includes its share of the bonds, so a formally empty shell has one too.", "What a shell has below the lowest energy that is counted, as in the 2s bands of N, O and F, is left out, so its count can be short.", "Energies are from the valence-band top, and states are counted down to −12 eV. A shell may have gaps between its marks, so its centre is a mean and needn't be a level. Weight in a distant band can pull a mark far out, and the centre too.", "The shares of the highest filled and the lowest empty state are means over any states that are degenerate with them. Those within 0.3 eV can differ, since a flatter band nearby can outweigh that state.", "The rest of the states lies in shells that aren't named, such as most elements' outer s, or in no orbital, as between the atoms.", "The remaining notes are on the crystal's structure and ground state.", "In a crystal of molecules, the gap in r²SCAN+rVV10 was typically 35 to 45% narrower than by G₀W₀ in our tests."], "values": {"filled_shells": {"C 2p": {"electrons_per_atom": 2.8, "centre_eV": -4.61, "lower_mark_eV": -8.6, "upper_mark_eV": -2.1}, "H 1s": {"electrons_per_atom": 0.8, "centre_eV": -3.72, "lower_mark_eV": -7.9, "upper_mark_eV": -1.6}, "B 2p": {"electrons_per_atom": 2.2, "centre_eV": -3.47, "lower_mark_eV": -8.4, "upper_mark_eV": -1.2}, "O 2p": {"electrons_per_atom": 4.6, "centre_eV": -3.02, "lower_mark_eV": -7.5, "upper_mark_eV": -0.1}}, "shares_within_0.3_eV_of_the_valence_band_top_percent": {"O 2p": 83, "C 2p": 9, "B 2p": 3, "H 1s": 2, "the rest": 2}, "shares_within_0.3_eV_of_the_conduction_band_bottom_percent": {"B 2p": 45, "C 2p": 32, "O 2p": 9, "H 1s": 7, "the rest": 6}, "shares_of_the_highest_filled_state_percent": {"O 2p": 83, "C 2p": 9, "B 2p": 3, "H 1s": 3, "the rest": 2}, "shares_of_the_lowest_empty_state_percent": {"B 2p": 39, "C 2p": 35, "O 2p": 11, "H 1s": 8, "the rest": 7}}, "structure": {"cell": {"a": 7.04, "b": 7.424, "c": 11.699, "alpha": 84.46, "beta": 87.66, "gamma": 89.17}, "sites": [["C", "2i", 0.0276, 0.1887, 0.3685], ["C", "2i", 0.096, 0.6667, 0.6916], ["C", "2i", 0.2643, 0.9916, 0.0889], ["C", "2i", 0.3288, 0.6726, 0.6615], ["C", "2i", 0.376, 0.8793, 0.1761], ["C", "2i", 0.4049, 0.8208, 0.5751], ["H", "2i", 0.0455, 0.2138, 0.4577], ["H", "2i", 0.0328, 0.9452, 0.634], ["H", "2i", 0.0841, 0.3554, 0.1209], ["H", "2i", 0.0675, 0.2472, 0.909], ["H", "2i", 0.1331, 0.5837, 0.31], ["H", "2i", 0.167, 0.1876, 0.3245], ["H", "2i", 0.134, 0.0408, 0.1289], ["H", "2i", 0.1694, 0.5255, 0.5108], ["H", "2i", 0.2327, 0.9155, 0.017], ["H", "2i", 0.2216, 0.1682, 0.6699], ["H", "2i", 0.2448, 0.8868, 0.8072], ["H", "2i", 0.3064, 0.5503, 0.9869], ["H", "2i", 0.3139, 0.8441, 0.5018], ["H", "2i", 0.3495, 0.1083, 0.055], ["H", "2i", 0.4226, 0.9455, 0.6151], ["H", "2i", 0.3997, 0.3362, 0.2089], ["H", "2i", 0.4486, 0.5627, 0.3988], ["H", "2i", 0.4562, 0.2218, 0.458], ["B", "2i", 0.0213, 0.449, 0.7181], ["B", "2i", 0.051, 0.5859, 0.8316], ["B", "2i", 0.1375, 0.3606, 0.8428], ["B", "2i", 0.1978, 0.5081, 0.6099], ["B", "2i", 0.228, 0.313, 0.7044], ["B", "2i", 0.2436, 0.7311, 0.793], ["B", "2i", 0.2762, 0.5372, 0.8891], ["B", "2i", 0.3872, 0.3663, 0.811], ["B", "2i", 0.4227, 0.4594, 0.6662], ["B", "2i", 0.451, 0.5982, 0.7791], ["O", "2i", 0.3707, 0.8981, 0.2781], ["O", "2i", 0.4872, 0.7577, 0.1275]], "relaxed_in": "r²SCAN+rVV10", "starting_structure": "a measured one from the Crystallography Open Database"}, "ground_state": {"method": "r²SCAN+rVV10", "program": "our DFT code", "energy_above_hull_meV_per_atom": 174, "magnetic_order": "none"}, "notes_on_the_results": {"notes": ["The remaining notes are on the crystal's structure and ground state.", "Its volume ends 9% smaller than in the measured structure from which it began. The calculation leaves out thermal and zero-point expansion."]}, "run_times": {"this_property": ["Our DFT code, r²SCAN+rVV10 single point with density of states (72 atoms, 48 k-points, 320-point k-mesh for the density of states): 1.8 min on 16 vCPUs (AMD EPYC)."]}}